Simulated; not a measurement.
{"formula": "Ti7NbN8", "space_group": "Fm-3m", "property": "vacancy", "of": {"defect": "N vacancy", "site": ["N", "24e", 0.2461, 0, 0], "charge": 0}, "method": {"name": "r²SCAN supercell, relaxed in a fixed cell", "program": "dft", "known_error": "In 25 pure metals the vacancy's energy was 0.3 eV from the measured one on average and up to 1.1 eV off; no alloy or metallic compound was checked, and of magnetic compounds only two oxides, whose O vacancies were 0.3 and 0.9 eV too high."}, "notes": ["It is in a supercell of 96 atoms that repeats every 10.4 Å.", "In the compound the chemical potential of N is at most its element's, and wherever it is lower, the vacancy costs less by as much.", "An element's sites are numbered in the order in which the structure lists them."], "values": {"formation_energy_with_its_atom_put_in_its_element_eV": 2.73, "the_same_with_no_atom_moved_eV": 2.95, "element_as": "N₂ molecules", "change_of_net_moment_muB": 0.0}, "structure": {"cell": {"a": 8.515}, "sites": [["Ti", "4a", 0, 0, 0], ["Ti", "24d", 0, 0.25, 0.25], ["Nb", "4b", 0.5, 0.5, 0.5], ["N", "8c", 0.25, 0.25, 0.25], ["N", "24e", 0.2461, 0, 0]], "relaxed_in": "r²SCAN", "starting_structure": "an ordered model of a disordered alloy, made by putting other elements into a structure from the Materials Project or the Crystallography Open Database and relaxing it with the learned potential PET-OMat"}, "ground_state": {"method": "r²SCAN", "program": "dft", "energy_above_hull_meV_per_atom": 27, "magnetic_order": "none"}, "notes_on_the_results": {"notes": ["Of the sites that DFT relaxed, the cheapest is N2.", "Relaxing moves the nearest atoms: 5 Ti by 0.07 Å outwards on average; 1 Nb by 0.04 Å inwards.", "A learned potential (PET-OMat) gave DFT its first guesses, and found no other low minimum by pushing the atoms around this vacancy. Also relaxed: N1, 0.27 eV higher (its largest move is Ti's 0.08 Å). That comparison is only on the relaxation's coarser k-points."]}, "run_times": {"this_property": ["The learned potential PET-OMat, relaxations of a supercell with a vacancy (95 atoms, 2 defect positions): 29 s on 16 vCPUs (Intel Xeon).", "r²SCAN relaxation in a fixed cell, 3 runs (3×3×3 k-mesh): from 99 s (95 atoms, 5 steps) to 2.5 min (96 atoms, 5 steps) on 16 vCPUs (AMD EPYC), summing to 6.2 min.", "r²SCAN single point, 7 runs (95 atoms): from 59 s (3×3×3 k-mesh) to 5.4 min (180 k-points) on 16 vCPUs (AMD EPYC), summing to 17 min.", "r²SCAN single point, 2 runs (16 atoms): 14 s (162 k-points) and 63 s (1,080 k-points) on 4 vCPUs (AMD EPYC).", "Together these used 6.3 vCPU-hours.", "Its runs, timed or not, include those on the perfect crystal, but not any shared ones behind its element's energy."]}}